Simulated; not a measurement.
{"formula": "RbScTe2", "space_group": "P6_3/mmc", "property": "refractive index and optical absorption", "method": {"name": "r²SCAN with spin–orbit coupling, by independent particles, with the shift that would give HSE06's gap without the coupling, and without excitons, local fields or phonons", "program": "dft", "known_error": "In our tests it missed 15 measured gaps of compounds of Tl, Pb or Bi by 0.4 eV on average, mostly too low, and eight refractive indices were 4% too high."}, "notes": ["Each transition is smeared by 0.1 eV, which limits how well an onset is placed.", "The onsets share the error of HSE06's gap. In our tests on 150 semiconductors to which it gave 1 to 4 eV, HSE06 missed the measured gap by 0.3 eV on average, and was up to about 1 eV too narrow in ionic ones.", "The remaining notes are on the crystal's structure and ground state.", "Without spin–orbit coupling, a narrow gap in r²SCAN+rVV10 of a compound of Sb, Te, Hg or Tl can be too wide as well as too narrow.", "With spin–orbit coupling a gap in r²SCAN+rVV10 is usually too narrow, so it needn't be nearer the real one than the gap without."], "caution": "Some of these results are doubtful; see the notes after them.", "structure": {"cell": {"a": 4.295, "c": 16.809}, "sites": [["Rb", "2c", "1/3", "2/3", 0.25], ["Sc", "2a", 0, 0, 0], ["Te", "4f", "1/3", "2/3", 0.5958]], "relaxed_in": "r²SCAN+rVV10", "starting_structure": "a calculated one from the Alexandria database"}, "values": {"refractive_index_at_long_wavelengths": 2.61, "electronic_permittivity": 6.83, "refractive_index_at_589_nm": 3.21, "refractive_index_at_589_nm_by_polarisation": {"across c": 3.41, "along c": 2.76}, "birefringence_at_long_wavelengths": 0.231, "birefringence_at_589_nm": 0.646, "abbe_number": null, "onset_of_direct_absorption_at_1_per_μm_eV": 2.0, "onset_above_band_gap_eV": 0.67, "onset_of_direct_absorption_at_10_per_μm_eV": 2.33, "direct_absorption_at_589_nm_per_μm": 4.6, "efficiency_of_an_ideal_solar_cell_0.5_μm_thick_by_direct_absorption_percent": 13.5}, "ground_state": {"method": "r²SCAN+rVV10", "program": "dft", "energy_above_hull_meV_per_atom": 0, "magnetic_order": "none"}, "notes_on_the_results": {"notes": ["Every transition is moved up by 0.60 eV, which without the coupling would make the least direct gap 2.28 eV, as in HSE06. The coupling narrows r²SCAN's least direct gap by 0.29 eV, to 1.40 eV, which the shift makes 2.00 eV. It narrows r²SCAN's band gap by 0.29 eV, and the same change turns the 1.62 eV in HSE06 into 1.33 eV.", "Some polarisation reaches 1 per μm at 2.00 eV, and at 2.30 eV all of them do, a spread of 0.31 eV. By axis, it is first reached at 2.00 eV across c and 2.30 eV along c.", "Up to 9 eV, the mean ε₂, smoothed by 0.1 eV, has peaks of 6.3 at 3.1 eV, 9.2 at 4.2 eV and 7.1 at 7.2 eV.", "Light of 589 nm lies above the direct gap, so the index there is the real part of a complex one, which we haven't tested and which can change fast with the wavelength. The mean index rises by 0.2009 from 656 to 486 nm, for an Abbe number of 11.0, which doesn't count, since the crystal absorbs at or near those wavelengths.", "Sunlight (AM1.5G) offers 35.3 mA/cm² above the band gap of 1.33 eV, of which a film 500 nm thick on a mirror, with no reflection at its front, absorbs 14.6 by direct transitions. With only the radiative loss of a perfect absorber with that gap, a film's efficiency would be 13.5%. With so indirect a gap a real film also absorbs with a phonon's help, as silicon does, and could be far more efficient.", "Without the coupling, by the same functional and shift, absorption would reach 1 per μm at 2.28 eV, which is 0.66 eV above its band gap of 1.62 eV; the spread between polarisations would be 0.26 eV; the index at 589 nm would be 3.12; a film's efficiency would be 10.9%."]}, "run_times": {"this_property": ["r²SCAN single point, 2 runs (8 atoms): 9 s (54 k-points) and 13 s (243 k-points) on 4 vCPUs (Intel Xeon).", "r²SCAN single point with band energies, 2 runs (8 atoms, 54 k-points): 10 s (bands at 8 k-points) and 16 s (bands at 47 k-points) on 4 vCPUs (Intel Xeon).", "HSE06 single point with band energies (8 atoms, 98 k-points, bands at 2 k-points): 42 s on 16 vCPUs (Intel Xeon).", "r²SCAN+SOC single point with band energies (8 atoms, 54 k-points, with a search for the band edges over many further k-points): 8 s on 16 vCPUs (Intel Xeon).", "r²SCAN+SOC single point with independent-particle optics (8 atoms, 128 k-points, 8,192-point k-mesh for the optics, 218 bands): 11 min on 16 vCPUs (Intel Xeon).", "r²SCAN single point with independent-particle optics (8 atoms, 128 k-points, 8,192-point k-mesh for the optics, 109 bands): 62 s on 16 vCPUs (Intel Xeon).", "r²SCAN single point with independent-particle optics (8 atoms, 98 k-points, 109 bands, k·p interpolation between the k-points): 64 s on 4 vCPUs (Intel Xeon).", "Together these used 3.6 vCPU-hours."]}}